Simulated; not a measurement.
{"formula": "Sr3Au2Zn2Sb4", "space_group": "P-3m1", "property": "Mössbauer parameters", "of": {"nucleus": "121Sb"}, "method": {"name": "r²SCAN+rVV10", "program": "dft", "known_error": "In our tests its isomer shifts missed 16 measured ones by 0.5 mm/s on average, and its quadrupole couplings missed 83 measured ones of various elements, three of them Sb's, by 10% in the median."}, "notes": ["The parameters are for atoms at rest. Velocities are for the γ ray of 37.13 keV. The coupling is eQVzz, for the ground level's tabulated quadrupole moment Q of −543 mb (Stone, IAEA, INDC(NDS)-0833, 2021). A site's number counts its element's sites in the structure's order.", "The isomer shift is against InSb, from the density at the nucleus by a straight line that is fitted to the measured shifts of 16 sites. In our tests that line put InSb itself at +0.47 mm/s, and not at zero. How well it ranks similar crystals hasn't been tested.", "Spin–orbit coupling is left out, which can move the gradients at and beside Au and Sb. In our tests it moved some heavy elements' by next to nothing, and Bi's in Bi₂Se₃ by over half."], "caution": "The crystal's structure or ground state is in some doubt; see the notes after the results.", "structure": {"cell": {"a": 4.637, "c": 16.246}, "sites": [["Sr", "1a", 0, 0, 0], ["Sr", "2c", 0, 0, 0.27], ["Au", "2d", "1/3", "2/3", 0.1364], ["Zn", "2d", "1/3", "2/3", 0.5643], ["Sb", "2d", "1/3", "2/3", 0.3945], ["Sb", "2d", "1/3", "2/3", 0.8657]], "relaxed_in": "r²SCAN+rVV10", "starting_structure": "a calculated one, made by putting other elements into a structure from the Materials Project or the Crystallography Open Database and relaxing it with the learned potential PET-OMat"}, "values": {"sites": {"Sb1": {"isomer_shift_mm_per_s": 1.08, "quadrupole_coupling_mm_per_s": 4.25, "Vzz_1e21_V_per_m2": -9.69, "asymmetry": 0, "Vzz_axis": "along c (towards a neighbouring Zn)"}, "Sb2": {"isomer_shift_mm_per_s": 1.59, "quadrupole_coupling_mm_per_s": 9.15, "Vzz_1e21_V_per_m2": -20.9, "asymmetry": 0, "Vzz_axis": "along c"}}, "mean_isomer_shift_mm_per_s": 1.34}, "ground_state": {"method": "r²SCAN+rVV10", "program": "dft", "energy_above_hull_meV_per_atom": 10, "magnetic_order": "none"}, "notes_on_the_results": {"notes": ["By Löwdin's projections, Sb1's valence shell holds 1.66 s and 4.37 p electrons, of which the p orbital along the axis of Vzz holds 1.51 electrons, and the two across it 1.43 each on average; Sb2's valence shell holds 1.52 s and 3.96 p electrons, of which the p orbital along the axis of Vzz holds 1.46 electrons, and the two across it 1.25 each on average. These counts move charge from anions to cations, so they compare only between sites with like neighbours, and to about 0.03 electron. In our tests such counts followed large changes of a gradient, but not always those of about 10%. In a few test crystals an s electron was worth about −19 mm/s of shift, and a p electron +1.", "The remaining notes are on the crystal's structure and ground state.", "The ground state's bands, in r²SCAN+rVV10, touch or overlap only slightly, and that functional can close a real gap."]}, "run_times": {"this_property": ["r²SCAN+rVV10 single point with electric field gradients, 2 runs (11 atoms): 11 s (324 k-points) and 18 s (784 k-points) on 16 vCPUs (AMD EPYC).", "r²SCAN+rVV10 single point (11 atoms, 324 k-points): 12 s on 16 vCPUs (AMD EPYC).", "Together these used 11 vCPU-minutes."]}}